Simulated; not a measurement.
{"film": "amorphous GeSe₂", "guest": "Tl", "method": "Plane-wave PAW DFT in our DFT code, at Γ, in fixed periodic cells with one added atom of the guest. Many starts were proposed by a learned potential, and r²SCAN found every structure here, with a cutoff of 330 eV, coarse grids and a held total spin. Energies are single points at those structures, with a free spin and the program's search for lower electronic states, in r²SCAN, r²SCAN+rVV10 and PBEsol at 570 eV, and in HSE06 and DD-PBE0 at 510 eV. (The cutoffs are smooth, and the program's warnings quote their upper ends, 10% higher.) Another method may prefer another site, spin or path than r²SCAN's. DD-PBE0 is PBE0 with 1/ε∞ of exact exchange, here 0.18. A full shell with a wide gap was tested for a magnetic state only in r²SCAN. There is no spin–orbit coupling, and no thermal or zero-point term. A cell's highest filled and lowest empty Kohn–Sham levels are given where they lie at the guest, shifted for its images, which can put them outside the gap.", "cells": "The film is modelled by 6 periodic cells, with no surface, which were chosen from 10 for a low energy and a wide gap. First a learned NEP potential quenched them from the melt at a median rate of about 0.5 K/ps under 0.3 GPa, and the learned PET-MAD-S 1.6 annealed those. r²SCAN, in an earlier build of our DFT code, then aged each by keeping whichever of over 100 local disturbances lowered it, and r²SCAN+rVV10 relaxed it to zero stress. This record uses 3 of them. ", "check_against_measurements": "We found no measured energy of solution or charge level to check these against. In As₂Se₃, cells with Cu, Ag or Au are stablest at −1 at mid-gap, while tracers of all three drift as about +1 in the real glass. In HSE06, +1 lies under 0.1 eV higher (4% of the gap or less). The guest's Bader charge is nearly the same at both, so the glass holds the two further electrons. Ten ions' bonds in silica, two silicate glasses and As₂Se₃ were a mean of 3.7% from those in X-ray absorption, and mostly too long, which missed our mark of 3%. The measured ions have compensating charges nearby, which these lack, and six are in a glass of another composition.", "known_errors": "Cells scatter by a median 0.14 eV, and in 10 trials another seed's first search moved the stablest energy by a mean of 0.15 eV (each about 6% of a typical one), and at worst by 0.65 eV. In cells four times as large, 9 energies at charge +1 moved by a mean of 0.02 eV (about 1%), 16 at +2 by 0.10 eV (2%), and 10 at higher charges by 0.25 eV (5%), and at worst by 0.53 eV. About a tenth of charged sites have a potential that is centred away from the guest, and can be further off. VASP's r²SCAN, at the same structures, differed from 21 energies of solution by a mean of 0.04 eV (1.5%). A search twice as hard found a site over 0.1 eV lower for 16 of 81 charges, and ended that much higher for 3. Real films have rarer and deeper sites, and other defects, than a few small cells do, and their density may differ.", "film_alone": {"atoms_in_a_cell": {"Ge": 34, "Se": 68}, "density_g_per_cm3": 4.15, "r²SCAN_permittivity_at_Γ_as_a_median_of_three_cells": {"static": 7.86, "optical": 5.7}, "flaws_summed_over_these_cells": {"Ge with 2 bonds": 5, "Ge with 3 bonds": 3, "Se with 3 bonds": 4, "Se with 1 bonds": 1}}, "definitions": "An energy of solution is that of moving one atom from its own crystal (hcp Tl, relaxed in each semilocal method on a dense mesh), or from the vacuum, to the lowest site found in a cell. Any electrons go to or from the middle of that method's gap. A real contact sets another Fermi level, and each eV higher adds the charge × 1 eV, so a negative energy needn't mean that the metal dissolves. A charge is the whole cell's, and needn't be the guest's oxidation state. Its images are corrected by Kumagai and Oba's scheme. Charges from 0 to +3 were tried. A learned potential relaxed over 100 starts in a cell, in its voids and its bonds, and at each charge r²SCAN relaxed the lowest few and some others. In cell 3 r²SCAN also started from low sites found there for In. The guest replaces no atom, so a slow reaction with the film could end lower. A charge has values only if r²SCAN leaves no loose electron, hole or spin in the film in at least half of the cells, though the film's own bonds may take up or give a pair of electrons. A level under 0 or over the gap lies in a band. Two of the film's atoms count as bonded up to 0.33 Å over their covalent radii's sum, unless both are Si, Ge, B or P and they share two or more N, O or C neighbours. A bond is listed as broken or made only if their distance also changes by over 0.5 Å, and a metal's contacts with metals, Si or Ge aren't listed.", "stablest_charge_at_mid-gap": {"r²SCAN": "+1", "r²SCAN+rVV10": "+1", "PBEsol": "+1", "HSE06": "+1", "DD-PBE0": "+1"}, "its_mean_energy_of_solution_eV": {"from_its_crystal": {"r²SCAN": -0.75, "r²SCAN+rVV10": -0.85, "PBEsol": -0.66}, "from_the_free_atom": {"r²SCAN": -2.83, "r²SCAN+rVV10": -3.2, "PBEsol": -3.05, "HSE06": -2.63, "DD-PBE0": -2.63}}, "references'_moments_μB": {"the_free_atom": 1.0}, "methods_agree_on": {"the_stablest_charge": true, "the_sign_from_its_crystal": true, "the_sign_from_the_free_atom": true}, "by_charge": {"+1": {"mean_from_its_crystal_eV": {"r²SCAN": -0.75, "r²SCAN+rVV10": -0.85, "PBEsol": -0.66}, "mean_from_the_free_atom_eV": {"r²SCAN": -2.83, "r²SCAN+rVV10": -3.2, "PBEsol": -3.05, "HSE06": -2.63, "DD-PBE0": -2.63}, "r²SCAN_lowest_sites": {"cell 1": {"from_its_crystal_eV": -0.77, "charge_correction_in_that_eV": 0.17, "film's_bonds_changed": "none", "neighbours_Å": "none (the nearest is Se at 3.26)", "guest's_Bader_charge_e": 0.63, "cell's_moment_μB": 0, "atoms_within_3.6_Å_of_the_guest_xyz": "Se 1.11 0.28 3.05; Se 0.80 2.52 2.15; Se -1.26 -3.12 0.82; Se -2.69 0.95 2.02; Se -0.88 2.44 -2.39; Se 2.77 2.06 -0.98"}, "cell 2": {"from_its_crystal_eV": -0.63, "charge_correction_in_that_eV": 0.17, "film's_bonds_changed": "none", "neighbours_Å": "none (the nearest is Se at 3.25)", "guest's_Bader_charge_e": 0.66, "cell's_moment_μB": 0, "atoms_within_3.6_Å_of_the_guest_xyz": "Se 0.32 3.23 0.18; Se -1.89 1.39 -2.49; Se 1.13 -1.54 2.89; Se 3.24 1.00 0.97; Se 0.66 -0.26 -3.47"}, "cell 3": {"from_its_crystal_eV": -0.85, "charge_correction_in_that_eV": 0.17, "film's_bonds_changed": {"broken": {"Ge–Se": 1}, "made": {"Ge–Se": 1}}, "neighbours_Å": "Se 3.01", "guest's_Bader_charge_e": 0.6, "cell's_moment_μB": 0, "atoms_within_3.6_Å_of_the_guest_xyz": "Se -1.62 -0.03 -2.53; Se 1.92 1.62 -2.39; Se -3.24 1.12 0.73; Ge 0.40 0.11 -3.54; Se -0.65 3.53 -0.10"}}}, "+3": {"mean_from_its_crystal_eV": {"r²SCAN": 1.13, "r²SCAN+rVV10": 1.04, "PBEsol": 0.97}, "mean_from_the_free_atom_eV": {"r²SCAN": -0.95, "r²SCAN+rVV10": -1.31, "PBEsol": -1.41, "HSE06": -0.88, "DD-PBE0": -0.88}, "r²SCAN_lowest_sites": {"cell 1": {"from_its_crystal_eV": 0.94, "charge_correction_in_that_eV": 1.26, "film's_bonds_changed": {"broken": {"Ge–Se": 1}, "made": {"Ge–Se": 1}}, "neighbours_Å": "none (the nearest is Se at 3.39)", "guest's_Bader_charge_e": 0.65, "cell's_moment_μB": 0, "atoms_within_3.6_Å_of_the_guest_xyz": "Se 0.51 2.46 2.28; Se 0.93 0.26 3.26; Se 2.47 2.22 -0.88; Se -2.73 0.75 2.00; Se -1.40 -3.08 0.97; Se -1.24 2.49 -2.18"}, "cell 2": {"from_its_crystal_eV": 1.25, "charge_correction_in_that_eV": 1.04, "film's_bonds_changed": {"made": {"Ge–Se": 1}}, "neighbours_Å": "none (the nearest is Se at 3.32)", "guest's_Bader_charge_e": 0.68, "cell's_moment_μB": 0, "atoms_within_3.6_Å_of_the_guest_xyz": "Se 1.67 2.70 0.99; Se -2.59 0.51 -2.19; Se 0.66 -1.68 -3.00; Se 0.76 2.60 -2.29"}, "cell 3": {"from_its_crystal_eV": 1.21, "charge_correction_in_that_eV": 1.14, "film's_bonds_changed": {"broken": {"Ge–Se": 1}, "made": {"Ge–Se": 1, "Se–Se": 1}}, "neighbours_Å": "Se 3.22", "guest's_Bader_charge_e": 0.67, "cell's_moment_μB": 0, "atoms_within_3.6_Å_of_the_guest_xyz": "Se -1.58 -1.25 2.51; Se -2.72 2.04 -0.30; Se 1.75 0.86 -2.89; Se -1.87 -0.29 -3.05; Se -1.04 -3.38 -0.63"}}}}, "charges_with_no_value": {"0": "In r²SCAN much of the spin lies in the film, away from the guest, in most or all of the cells.", "+2": "In r²SCAN a hole lies in the film, or in a new bond between its anions, in most or all of the cells."}, "doubts": ["Some of these results are doubtful; see the notes after them."], "notes_on_the_results": {"doubts": ["At charge +1 in cell 3, the guest binds to or undoes a flaw of the cell's own (Se with 1 bonds), which may hold some of the charge, and may be rarer in a real film.", "At charge +3 in cell 1, the guest binds to or undoes a flaw of the cell's own (Ge with 2 bonds, Se with 3 bonds), which may hold some of the charge, and may be rarer in a real film.", "At charge +3 in cell 2, the guest binds to or undoes a flaw of the cell's own (Ge with 3 bonds), which may hold some of the charge, and may be rarer in a real film.", "At charge +3 in cell 3, the guest binds to or undoes a flaw of the cell's own (Se with 1 bonds), which may hold some of the charge, and may be rarer in a real film."]}, "run_times": ["the guest's starting places, by geometry alone, 3 runs: 10 to 13 s each on 4 vCPUs (AMD EPYC 9755).", "relaxations with a learned potential, and not DFT, 24 runs (103 atoms): 2 to 15 s each on one shared H100.", "relaxations at each charge, in r²SCAN at the searches' cutoff, in our DFT code, 3 runs (103 atoms): 74 to 92 s each on one H100.", "single points in r²SCAN, then r²SCAN+rVV10, then PBEsol, with the search for lower states, in our DFT code, 9 runs (102 to 103 atoms): 239 to 644 s each on 8 vCPUs (AMD EPYC, AMD EPYC 9755).", "single points in HSE06, then DD-PBE0, with the search for lower states, in our DFT code, 3 runs (102 atoms): 45 to 49 s each on one H200.", "relaxations of the film with the guest taken out, in r²SCAN at the searches' cutoff, in our DFT code, 3 runs (102 atoms): 634 to 878 s each on 4 vCPUs (AMD EPYC 9755).", "single points in HSE06, then DD-PBE0, with the search for lower states, in our DFT code, 6 runs (103 atoms): 49 to 58 s each on one H100.", "relaxations at each charge, in r²SCAN at the searches' cutoff, in our DFT code, 2 runs (103 atoms): 54 to 128 s each on 4 vCPUs (AMD EPYC 9755).", "single points in r²SCAN, with the search for lower states, in our DFT code (102 atoms): 464 s on 8 vCPUs (AMD EPYC 9755).", "the free atom in r²SCAN, in our DFT code (1 atoms): 1,729 s on 8 vCPUs (Intel Xeon).", "the free atom in r²SCAN+rVV10, in our DFT code (1 atoms): 663 s on 8 vCPUs (AMD EPYC).", "the free atom in PBEsol, in our DFT code (1 atoms): 1,357 s on 8 vCPUs (Intel Xeon).", "the free atom in HSE06, in our DFT code (1 atoms): 475 s on 8 vCPUs (Intel Xeon).", "the free atom in DD-PBE0, in our DFT code (1 atoms): 458 s on 8 vCPUs (AMD EPYC 9755).", "the guest's own crystal, relaxed in r²SCAN, in our DFT code (2 atoms): 27 s on 8 vCPUs (AMD EPYC).", "the guest's own crystal, relaxed in r²SCAN+rVV10, in our DFT code (2 atoms): 35 s on 8 vCPUs (Intel Xeon).", "the guest's own crystal, relaxed in PBEsol, in our DFT code (2 atoms): 21 s on 8 vCPUs (Intel Xeon)."]}